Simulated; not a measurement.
{"formula": "Rb2KGaBi2", "space_group": "Ibam", "property": "spin–orbit splittings at the band edges", "method": {"name": "r²SCAN with spin–orbit coupling", "program": "dft", "known_error": "In our tests on 11 semiconductors with no atom heavier than tellurium, r²SCAN's split-off energies were typically 5% under the measured ones (in Carrier and Wei, arXiv:cond-mat/0403409), while its gaps are usually too narrow, and its spin splittings have had only one test against measurement (Sakano et al., arXiv:1205.3005)."}, "notes": ["The bands, and so the gap, were made self-consistent with spin–orbit coupling, with no atom moved.", "The crystal has an inversion, which with time reversal keeps every level twofold, so no band's spins are split.", "Coordinates of k are in the reciprocal axes of the conventional cell.", "The remaining notes are on the crystal's structure and ground state.", "The ground state's two gaps alone don't show whether spin–orbit coupling has inverted the bands.", "Without spin–orbit coupling, the gap in r²SCAN+rVV10 of a compound of Pb, Bi or Po can be far wider than the real one, as it is in PbTe and Bi₂Te₃.", "With spin–orbit coupling a gap in r²SCAN+rVV10 is usually too narrow, unless the bands are inverted, so it needn't be nearer the real one than the gap without."], "caution": "Some of these results are doubtful; see the notes after them.", "structure": {"cell": {"a": 8.327, "b": 15.658, "c": 7.484}, "sites": [["Rb", "8j", 0.2203, 0.3308, 0], ["K", "4a", 0, 0, 0.25], ["Ga", "4b", 0.5, 0, 0.25], ["Bi", "8j", 0.1879, 0.593, 0]], "relaxed_in": "r²SCAN+rVV10", "starting_structure": "a calculated one from the Alexandria database"}, "values": {"r²SCAN_gap_without_the_coupling_eV": 0.5, "r²SCAN_gap_with_the_coupling_eV": 0.12, "valence_top_at": "near k = (0.01, 0.01, 0.19)", "conduction_bottom_at": "Γ", "valence_spin_splitting_meV": 0, "valence_spin_splitting_coefficient_α_eV_Å": 0, "conduction_spin_splitting_meV": 0, "conduction_spin_splitting_coefficient_α_eV_Å": 0}, "ground_state": {"method": "r²SCAN+rVV10", "program": "dft", "energy_above_hull_meV_per_atom": 15, "magnetic_order": "none"}, "notes_on_the_results": {"notes": ["In so narrow a gap the coupling may have inverted the bands, which this calculation doesn't check.", "Without the coupling, neither edge is a threefold level that lies clear of the other bands, so no split-off energy is given."]}, "run_times": {"this_property": ["r²SCAN single point, 2 runs (12 atoms): 19 s (3×3×3 k-mesh) and 23 s (75 k-points) on 4 vCPUs (Intel Xeon).", "r²SCAN single point with band energies (12 atoms, 48 k-points, bands at 63 k-points): 14 s on 16 vCPUs (Intel Xeon).", "r²SCAN single point with band energies (12 atoms, 48 k-points, bands at 18 k-points): 26 s on 4 vCPUs (Intel Xeon).", "r²SCAN+SOC single point with band energies (12 atoms, 32 k-points, with a search for the band edges over many further k-points): 30 s on 16 vCPUs (Intel Xeon).", "Together these used 16 vCPU-minutes."]}}